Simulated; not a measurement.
{"material": "amorphous SiO₂/largely crystalline HfO₂ with an oxide layer of 50% Ga and 50% Sc", "family": "dipole layers between amorphous silica and largely crystalline hafnia", "design": {"dopant": "Ga", "codopant": "Sc", "share": 50}, "added_cations_1e14_per_cm2": {"Ga": 3.63, "Sc": 3.63}, "method": "Learned potentials made this structure. NEP89 quenched the two films, and PET-MAD relaxed them, and then, with every mass set to 25 u, melted the middle of the stack at 5000 K, held it at 3200 K for 4.5 ps, cooled it to 1400 K in 9 ps and then to 100 K, and relaxed it. r²SCAN at 500 eV (PAW, Γ point, dipole correction) then relaxed it for up to 12 steps, towards 0.12 eV/Å. Atoms tagged 0 stayed where the potentials put them, and those tagged 2 moved as one body. The undoped stacks' and crystalline oxides' values were calculated beforehand in the DFT code, with the same PAW files. A threshold shift is the vacuum step of a blank, which is the same stack with a layer of HfO₂, less this stack's.", "check_against_measurements": "This method missed its check: for six elements, differences between mean shifts were 0.32 V off, where 0.25 was allowed and predicting no change gives 0.44. That supports a large change's direction, and not its size. The other quantities are unchecked. No measured shift was compared for Ga. Measured with Sc alone, in other stacks: −0.05 V for a whole film of its oxide, with fixed charge taken out (Adachi et al., ECS Transactions 11(4), 157, 2007).", "limits": "There is no silicon channel, gate metal or fixed charge, and the layer was put at the interface by hand. The potentials have no explicit long-range electrostatics. PET-MAD's energies favour large dipoles more than r²SCAN's do, so it probably exaggerates differences between layers. The slab's free faces can set its gap. The melt's height is fixed by an assumed volume for each oxide, which the added thickness mostly repeats.", "note": "This is one small glass. Its step scatters from glass to glass by 0.6 to 1.2 V, depending on the layer, so only the mean of many is a prediction. A state's shares are as the DFT code divides it among the atoms, and another division would give other shares.", "zero_of_the_shifts": "The blank only adds HfO₂ to HfO₂, which should shift nothing, yet its vacuum step lies 0.26 ± 0.05 V from that of the stack with no layer, for an unknown cause. So the zero of these shifts is unsure by about that much, and those from the blank were mostly more negative than the measured ones. This layer's mean shift is negative from the blank and positive from the stack with no layer, so the calculation doesn't show which way it moves a threshold.", "threshold_shift_of_all_cells_V": {"mean": -0.052, "standard_error": 0.061, "cells": 126, "mean_from_the_stack_with_no_layer": 0.207}, "r2SCAN": {"vacuum_step_hafnia_less_silica_eV": -1.609, "slab_gap_eV": 4.158, "highest_filled_state_shares": {"O": 0.92, "Si": 0.01, "Hf": 0.03, "Ga": 0.0, "Sc": 0.03}, "lowest_empty_state_shares": {"O": 0.41, "Si": 0.0, "Hf": 0.53, "Ga": 0.02, "Sc": 0.04}, "threshold_shift_V": 0.243, "largest_force_left_eV_per_angstrom": 0.104, "dopants": {"Ga": {"effective_coordination_number": 4.31, "oxygen_bond_angstrom": 1.877, "share_of_its_oxygens_on_Si": 0.06, "share_of_its_oxygens_on_Hf": 0.82}, "Sc": {"effective_coordination_number": 4.79, "oxygen_bond_angstrom": 2.081, "share_of_its_oxygens_on_Si": 0.07, "share_of_its_oxygens_on_Hf": 0.8}}, "Si_O_Si_bridges": 45, "oxygens_on_one_Si": 6, "O_O_bonds": 0}, "structure_from_the_learned_potentials": {"cell_angstrom": [10.5, 10.5, 29.0], "elements": "O O O O O Si Si O Si Si Si Si O O O O O O Si O O O Si O Si Si O Si Si O O O O O O Si O O O O Si O O O O Si Si Si O O O Si Si Si O O O O O O O Si O O O Si O O Si Si O O Hf O O O Hf Hf O O O O Hf O O Hf O O Hf O Hf O O O Hf O O O O O Hf Hf O O O O O O O Hf O O O O O O O Hf Hf Hf Hf O O O O O Hf O O Hf Hf O O Hf Hf O O Hf Hf O Hf Hf O O Ga O O O Ga Sc O Ga O O Sc O O O Sc O Ga O Sc O", "tags": "00011101110100101100001110110011101000110001010010101100001001111000111112211211212111211122221112222112222221121112112221112222221211211211122111111111111111111111", "positions_angstrom": [[0.65, 7.372, 8.866], [7.923, 1.244, 9.095], [8.606, 9.774, 6.082], [2.317, 3.086, 13.355], [2.801, 9.872, 11.173], [8.024, 6.533, 10.226], [7.054, 9.508, 6.524], [6.877, 6.494, 11.378], [8.178, 2.79, 9.415], [5.53, 5.809, 12.028], [3.577, 5.791, 7.457], [3.332, 9.496, 12.669], [9.646, 9.429, 8.389], [1.666, 3.479, 5.53], [8.915, 7.866, 10.36], [0.365, 2.667, 7.628], [0.068, 3.917, 12.6], [1.948, 6.049, 11.567], [6.63, 6.561, 7.26], [2.725, 1.775, 7.151], [2.504, 6.864, 6.857], [7.392, 6.573, 8.704], [2.616, 2.563, 11.844], [1.406, 1.517, 11.472], [6.712, 3.173, 11.904], [6.426, 0.661, 8.832], [5.595, 0.391, 10.182], [9.352, 4.023, 11.563], [10.016, 9.482, 6.821], [9.395, 3.806, 5.757], [9.474, 2.896, 10.386], [9.079, 5.359, 10.669], [4.902, 10.001, 12.654], [0.58, 0.2, 6.638], [6.499, 1.623, 12.318], [1.262, 1.297, 7.641], [8.175, 3.65, 8.07], [7.003, 2.709, 5.83], [6.884, 3.282, 10.276], [4.389, 6.025, 10.911], [0.353, 3.848, 6.481], [1.536, 0.612, 9.07], [5.041, 6.431, 7.548], [4.001, 1.773, 11.778], [3.737, 4.37, 6.711], [2.088, 6.838, 13.002], [5.783, 1.675, 6.14], [3.136, 2.977, 6.146], [8.086, 3.728, 12.543], [4.432, 2.27, 5.413], [2.501, 10.176, 13.89], [7.929, 3.869, 6.483], [2.976, 5.337, 10.514], [1.493, 0.142, 10.606], [6.676, 9.743, 8.097], [6.801, 7.912, 6.355], [5.627, 1.62, 7.774], [6.175, 0.134, 5.698], [5.307, 3.11, 14.567], [0.434, 5.36, 7.098], [0.163, 8.031, 6.404], [10.178, 8.506, 9.599], [0.339, 9.508, 10.691], [5.534, 4.198, 12.195], [3.294, 7.913, 12.838], [0.928, 6.899, 7.311], [2.892, 5.455, 8.888], [7.207, 5.324, 6.373], [5.255, 0.781, 11.711], [0.773, 3.208, 13.89], [2.75, 3.754, 10.771], [2.458, 6.024, 14.372], [10.199, 2.622, 18.338], [1.519, 0.182, 21.574], [10.263, 8.287, 23.584], [5.474, 6.042, 17.673], [6.628, 7.799, 18.052], [3.266, 1.598, 22.058], [1.965, 6.37, 17.819], [9.027, 4.153, 17.612], [6.767, 0.229, 23.529], [8.451, 1.499, 18.065], [10.264, 6.847, 22.061], [3.563, 4.11, 16.484], [10.28, 4.009, 19.817], [8.579, 5.24, 19.455], [5.014, 7.962, 21.771], [3.163, 9.36, 19.954], [1.445, 10.402, 19.455], [1.602, 8.938, 17.976], [5.015, 9.435, 23.159], [8.526, 5.433, 21.575], [3.265, 0.229, 23.531], [8.512, 7.959, 21.773], [3.048, 2.449, 17.898], [3.059, 1.369, 19.706], [1.378, 3.793, 17.842], [6.761, 8.288, 23.587], [5.015, 2.713, 21.767], [6.767, 5.478, 23.53], [5.016, 4.184, 23.158], [1.616, 5.156, 19.457], [6.834, 4.02, 19.449], [10.268, 5.478, 23.534], [3.266, 5.48, 23.532], [3.266, 8.289, 23.585], [8.526, 0.182, 21.575], [1.518, 5.432, 21.575], [10.268, 0.227, 23.532], [1.95, 5.219, 16.097], [10.395, 6.54, 19.758], [8.516, 2.71, 21.772], [3.488, 4.013, 19.286], [10.287, 1.329, 19.927], [5.032, 1.336, 18.003], [1.515, 7.96, 21.774], [8.434, 6.608, 17.94], [1.508, 0.436, 15.407], [3.264, 6.849, 22.06], [6.763, 6.849, 22.061], [1.516, 9.434, 23.16], [8.539, 9.166, 17.741], [6.775, 6.573, 19.93], [3.334, 6.54, 19.918], [5.02, 0.186, 21.574], [10.267, 3.038, 23.582], [8.516, 9.433, 23.16], [6.764, 3.039, 23.584], [1.518, 2.71, 21.771], [1.518, 4.184, 23.16], [8.468, 10.427, 19.441], [3.268, 3.038, 23.584], [6.84, 0.494, 15.424], [5.132, 5.218, 19.447], [6.765, 1.6, 22.059], [10.191, 9.314, 19.668], [10.384, 6.656, 16.08], [8.519, 4.184, 23.159], [4.918, 10.341, 19.467], [6.731, 1.264, 19.98], [5.352, 1.652, 15.791], [10.267, 1.597, 22.058], [5.017, 5.434, 21.573], [1.208, 1.23, 17.683], [3.07, 7.933, 18.623], [0.391, 1.719, 14.448], [0.547, 4.122, 15.2], [0.031, 9.574, 15.652], [8.914, 5.528, 16.393], [6.961, 7.239, 14.427], [8.572, 8.368, 14.263], [6.779, 2.398, 18.479], [4.716, 8.676, 18.123], [7.465, 5.526, 15.315], [10.285, 7.938, 18.154], [3.263, 1.313, 16.11], [0.681, 7.574, 13.217], [6.678, 8.245, 16.088], [8.189, 9.696, 15.798], [5.433, 6.376, 13.531], [10.308, 7.969, 14.7], [6.269, 3.154, 16.876], [5.544, 4.621, 15.74], [6.719, 9.312, 19.5]]}, "structure_after_r2SCAN": {"cell_angstrom": [10.5, 10.5, 29.0], "elements": "O O O O O Si Si O Si Si Si Si O O O O O O Si O O O Si O Si Si O Si Si O O O O O O Si O O O O Si O O O O Si Si Si O O O Si Si Si O O O O O O O Si O O O Si O O Si Si O O Hf O O O Hf Hf O O O O Hf O O Hf O O Hf O Hf O O O Hf O O O O O Hf Hf O O O O O O O Hf O O O O O O O Hf Hf Hf Hf O O O O O Hf O O Hf Hf O O Hf Hf O O Hf Hf O Hf Hf O O Ga O O O Ga Sc O Ga O O Sc O O O Sc O Ga O Sc O", "tags": "00011101110100101100001110110011101000110001010010101100001001111000111112211211212111211122221112222112222221121112112221112222221211211211122111111111111111111111", "positions_angstrom": [[0.65, 7.372, 8.866], [7.923, 1.244, 9.095], [8.606, 9.774, 6.082], [2.258, 3.1, 13.362], [2.758, 10.009, 11.228], [7.988, 6.604, 10.233], [7.054, 9.508, 6.524], [6.803, 6.703, 11.372], [8.171, 2.794, 9.41], [5.446, 5.946, 11.942], [3.577, 5.791, 7.457], [3.307, 9.611, 12.706], [9.646, 9.429, 8.389], [1.666, 3.479, 5.53], [8.914, 7.905, 10.358], [0.365, 2.667, 7.628], [-0.007, 3.953, 12.644], [1.789, 6.265, 11.321], [6.63, 6.561, 7.26], [2.725, 1.775, 7.151], [2.504, 6.864, 6.857], [7.392, 6.573, 8.704], [2.542, 2.635, 11.84], [1.319, 1.612, 11.437], [6.636, 3.266, 11.845], [6.426, 0.661, 8.832], [5.58, 0.407, 10.178], [9.289, 4.059, 11.595], [10.016, 9.482, 6.821], [9.395, 3.806, 5.757], [9.443, 2.954, 10.402], [8.98, 5.412, 10.738], [4.889, 10.09, 12.656], [0.58, 0.2, 6.638], [6.392, 1.737, 12.302], [1.262, 1.297, 7.641], [8.175, 3.65, 8.07], [7.003, 2.709, 5.83], [6.862, 3.28, 10.227], [4.271, 6.216, 10.89], [0.353, 3.848, 6.481], [1.536, 0.612, 9.07], [5.041, 6.431, 7.548], [3.927, 1.841, 11.709], [3.737, 4.37, 6.711], [1.984, 7.052, 12.729], [5.783, 1.675, 6.14], [3.136, 2.977, 6.146], [7.997, 3.771, 12.541], [4.432, 2.27, 5.413], [2.537, 10.228, 13.99], [7.929, 3.869, 6.483], [2.905, 5.439, 10.486], [1.442, 0.213, 10.616], [6.676, 9.743, 8.097], [6.801, 7.912, 6.355], [5.627, 1.62, 7.774], [6.175, 0.134, 5.698], [5.194, 3.569, 14.243], [0.434, 5.36, 7.098], [0.163, 8.031, 6.404], [10.191, 8.521, 9.598], [0.321, 9.554, 10.676], [5.482, 4.35, 11.939], [3.285, 8.02, 12.732], [0.928, 6.899, 7.311], [2.892, 5.455, 8.888], [7.207, 5.324, 6.373], [5.192, 0.86, 11.675], [0.726, 3.225, 13.924], [2.677, 3.887, 10.849], [2.276, 6.108, 14.001], [10.192, 3.283, 17.98], [1.519, 0.843, 21.176], [10.263, 8.948, 23.186], [5.449, 6.692, 17.285], [6.607, 8.446, 17.654], [3.266, 2.26, 21.659], [1.936, 7.081, 17.396], [8.956, 4.765, 17.297], [6.768, 0.89, 23.13], [8.466, 2.142, 17.702], [10.264, 7.508, 21.662], [3.526, 4.641, 16.189], [10.228, 4.666, 19.471], [8.587, 5.929, 19.064], [5.015, 8.623, 21.372], [3.133, 9.965, 19.513], [1.461, 11.078, 19.081], [1.756, 9.786, 17.349], [5.016, 10.096, 22.761], [8.527, 6.094, 21.176], [3.266, 0.89, 23.132], [8.512, 8.62, 21.374], [3.072, 3.09, 17.573], [3.09, 2.005, 19.389], [1.389, 4.457, 17.616], [6.762, 8.949, 23.189], [5.015, 3.374, 21.369], [6.767, 6.139, 23.131], [5.016, 4.845, 22.759], [1.585, 5.882, 19.094], [6.829, 4.694, 19.077], [10.268, 6.139, 23.136], [3.266, 6.141, 23.134], [3.266, 8.95, 23.186], [8.527, 0.843, 21.176], [1.518, 6.093, 21.177], [10.268, 0.888, 23.134], [1.796, 5.647, 15.816], [10.388, 7.213, 19.325], [8.516, 3.371, 21.374], [3.512, 4.669, 18.946], [10.287, 1.971, 19.557], [5.038, 2.018, 17.694], [1.515, 8.621, 21.375], [8.449, 7.271, 17.479], [1.609, 0.571, 15.539], [3.264, 7.51, 21.661], [6.763, 7.51, 21.662], [1.516, 10.095, 22.761], [8.41, 9.807, 17.351], [6.787, 7.254, 19.517], [3.322, 7.224, 19.505], [5.02, 0.847, 21.176], [10.268, 3.698, 23.183], [8.516, 10.094, 22.761], [6.764, 3.7, 23.185], [1.519, 3.371, 21.372], [1.518, 4.844, 22.761], [8.444, 11.077, 19.036], [3.268, 3.699, 23.186], [6.852, 1.041, 15.134], [5.125, 5.868, 19.053], [6.765, 2.261, 21.66], [10.235, 9.966, 19.092], [10.382, 6.909, 15.597], [8.519, 4.845, 22.76], [4.913, 10.989, 19.093], [6.754, 1.928, 19.587], [5.352, 2.171, 15.511], [10.267, 2.258, 21.659], [5.017, 6.096, 21.175], [1.223, 1.893, 17.395], [3.087, 8.587, 18.136], [0.348, 1.746, 14.492], [0.551, 4.188, 15.208], [-0.091, 9.699, 15.566], [8.794, 6.052, 16.024], [6.859, 7.737, 13.984], [8.521, 8.804, 13.81], [6.815, 3.091, 18.098], [4.727, 9.368, 17.684], [7.424, 6.074, 14.895], [10.234, 8.663, 17.549], [3.286, 1.731, 15.899], [0.667, 7.933, 12.903], [6.665, 8.765, 15.64], [8.161, 10.183, 15.349], [5.32, 6.468, 13.465], [10.208, 8.315, 14.32], [6.302, 3.748, 16.469], [5.445, 5.168, 15.291], [6.691, 9.968, 19.139]]}, "run_times": ["melt and quench of 2 cells with the learned potential PET-MAD, 64 runs (164 atoms): 2,582 to 6,351 s each on 4 vCPUs (AMD EPYC, Intel Xeon).", "r²SCAN relaxation, 127 runs (164 atoms): 113 to 1,102 s each on 16 vCPUs (AMD EPYC, Intel Xeon).", "HSE06 single point, 4 runs (164 atoms): 692 to 893 s each on 16 vCPUs (AMD EPYC, Intel Xeon)."]}